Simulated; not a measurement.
{"series": "Capture at the levels of V_Si in β-Si₃N₄", "what_changes": "the charge", "about": "These values are gathered from the members' own records, and the series may have further members that aren't given here. A pair of members is compared in the methods that have both. The methods disagree on it if two put it in opposite orders, each by more than any stated margin, and it's otherwise too close to tell if one is within that margin. Signs are counted likewise. A percentage is null where the mean size is within the margin. Agreement between methods doesn't show that they're right.", "quantities": [{"quantity": "the level above the valence band, in eV", "methods_and_checks": ["DFT, in supercells of 120 to 224 sites, with the screened hybrid HSE06, r²SCAN with 1/ε∞ of exact exchange (DD-r²SCAN), the middle-range hybrid HISS and plain r²SCAN. Each has its own band edges and its own curves, along the line between the two charges' minima. A small v is a vacancy. HSE06's levels passed their lab check, missing 55 measured ones, mostly in Si, Ge and GaN, by 0.13 eV on average (10% of the gap), while HISS's and r²SCAN's failed it. HSE06's differences within a host missed by 0.14 eV, nearly their own mean size, its only three in oxides were about 0.4 eV too shallow, and no gate oxide or silicon nitride was checked."], "members": [{"member": "(+1/0)", "HSE06": 1.13, "DD-r²SCAN": 1.44, "HISS": 1.15, "r²SCAN": 0.94}, {"member": "(0/-1)", "HSE06": 2.7, "DD-r²SCAN": 2.97, "HISS": 2.81, "r²SCAN": 2.37}, {"member": "(-1/-2)", "HSE06": 5.08, "DD-r²SCAN": 5.58, "HISS": 5.5, "r²SCAN": 4.53}], "agreement": {"margin": 0.03, "all methods": {"on_each_member's_sign": {"agree": 3, "disagree": 0}, "on_each_pair's_order": {"agree": 3, "disagree": 0}}, "DD-r²SCAN against HSE06": {"on_each_member's_sign": {"agree": 3, "disagree": 0}, "on_each_pair's_order": {"agree": 3, "disagree": 0}, "mean_difference": 0.36, "mean_absolute_difference_as_percent_of_the_mean_size": 12.1, "mean_absolute_difference_in_changes_between_members_as_percent_of_their_mean_size": 5.8}, "HISS against HSE06": {"on_each_member's_sign": {"agree": 3, "disagree": 0}, "on_each_pair's_order": {"agree": 3, "disagree": 0}, "mean_difference": 0.183, "mean_absolute_difference_as_percent_of_the_mean_size": 6.2, "mean_absolute_difference_in_changes_between_members_as_percent_of_their_mean_size": 10.1}, "r²SCAN against HSE06": {"on_each_member's_sign": {"agree": 3, "disagree": 0}, "on_each_pair's_order": {"agree": 3, "disagree": 0}, "mean_difference": -0.357, "mean_absolute_difference_as_percent_of_the_mean_size": 12.0, "mean_absolute_difference_in_changes_between_members_as_percent_of_their_mean_size": 9.1}}}, {"quantity": "the mean of the two charges' relaxation energies, in eV", "methods_and_checks": ["DFT, in supercells of 120 to 224 sites, with the screened hybrid HSE06, r²SCAN with 1/ε∞ of exact exchange (DD-r²SCAN), the middle-range hybrid HISS and plain r²SCAN. Each has its own band edges and its own curves, along the line between the two charges' minima. A small v is a vacancy. These missed their lab check: 20 in HSE06, mostly in GaN, were too large by 0.17 eV on average (53% of their mean), as an offset and not a factor, though changes within a host were good to 28%."], "members": [{"member": "(+1/0)", "HSE06": 0.71, "DD-r²SCAN": 0.75, "HISS": 0.79, "r²SCAN": 0.64}, {"member": "(0/-1)", "HSE06": 0.8, "DD-r²SCAN": 0.84, "HISS": 0.88, "r²SCAN": 0.73}, {"member": "(-1/-2)", "HSE06": 0.7, "DD-r²SCAN": 0.79, "HISS": 0.81, "r²SCAN": 0.64}], "agreement": {"margin": 0.03, "all methods": {"on_each_member's_sign": {"agree": 3, "disagree": 0}, "on_each_pair's_order": {"disagree": 0}}, "DD-r²SCAN against HSE06": {"on_each_member's_sign": {"agree": 3, "disagree": 0}, "on_each_pair's_order": {"disagree": 0}, "mean_difference": 0.0567, "mean_absolute_difference_as_percent_of_the_mean_size": 7.7, "mean_absolute_difference_in_changes_between_members_as_percent_of_their_mean_size": 50.0}, "HISS against HSE06": {"on_each_member's_sign": {"agree": 3, "disagree": 0}, "on_each_pair's_order": {"disagree": 0}, "mean_difference": 0.09, "mean_absolute_difference_as_percent_of_the_mean_size": 12.2, "mean_absolute_difference_in_changes_between_members_as_percent_of_their_mean_size": 30.0}, "r²SCAN against HSE06": {"on_each_member's_sign": {"agree": 3, "disagree": 0}, "on_each_pair's_order": {"disagree": 0}, "mean_difference": -0.0667, "mean_absolute_difference_as_percent_of_the_mean_size": 9.0, "mean_absolute_difference_in_changes_between_members_as_percent_of_their_mean_size": 10.0}}}, {"quantity": "the classical barrier to capturing an electron, in eV, where the level is in the gap and the curves give one under 2.5", "methods_and_checks": ["DFT, in supercells of 120 to 224 sites, with the screened hybrid HSE06, r²SCAN with 1/ε∞ of exact exchange (DD-r²SCAN), the middle-range hybrid HISS and plain r²SCAN. Each has its own band edges and its own curves, along the line between the two charges' minima. A small v is a vacancy. These missed their lab check: half of 16 in HSE06 were 0.12 to 2.3 eV where the measured activation energy is under 0.09, so a high one doesn't show that the real capture is slow."], "members": [{"member": "(+1/0)", "note": "HSE06's is over 2.5."}, {"member": "(0/-1)"}, {"member": "(-1/-2)", "HSE06": 0.0, "HISS": 0.04, "r²SCAN": 0.01}]}, {"quantity": "the classical barrier to capturing a hole, in eV, where the level is in the gap and the curves give one under 2.5", "methods_and_checks": ["DFT, in supercells of 120 to 224 sites, with the screened hybrid HSE06, r²SCAN with 1/ε∞ of exact exchange (DD-r²SCAN), the middle-range hybrid HISS and plain r²SCAN. Each has its own band edges and its own curves, along the line between the two charges' minima. A small v is a vacancy. These missed their lab check: half of 16 in HSE06 were 0.12 to 2.3 eV where the measured activation energy is under 0.09, so a high one doesn't show that the real capture is slow."], "members": [{"member": "(+1/0)", "HSE06": 0.07, "HISS": 0.05, "r²SCAN": 0.04}, {"member": "(0/-1)", "note": "r²SCAN's rests on an extended curve."}, {"member": "(-1/-2)", "note": "HSE06's is over 2.5."}]}]}